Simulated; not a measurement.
{"formula": "MgSn2O3", "space_group": "Pnma", "property": "spin–orbit splittings at the band edges", "method": {"name": "r²SCAN with spin–orbit coupling", "program": "dft", "known_error": "In our tests on 11 semiconductors with no atom heavier than tellurium, r²SCAN's split-off energies were typically 5% under the measured ones (in Carrier and Wei, arXiv:cond-mat/0403409), while its gaps are usually too narrow, and its spin splittings have had only one test against measurement (Sakano et al., arXiv:1205.3005)."}, "notes": ["The bands, and so the gap, were made self-consistent with spin–orbit coupling, with no atom moved.", "The crystal has an inversion, which with time reversal keeps every level twofold, so no band's spins are split.", "Coordinates of k are in the reciprocal axes of the conventional cell.", "The remaining notes are on the crystal's structure and ground state.", "The gap in r²SCAN is typically 20 to 30% too narrow, by our tests."], "structure": {"cell": {"a": 6.298, "b": 3.62, "c": 16.485}, "sites": [["Mg", "4c", 0.2205, 0.25, 0.1681], ["Sn", "4c", 0.2677, 0.25, 0.5037], ["Sn", "4c", 0.3571, 0.25, 0.8326], ["O", "4c", 0.0409, 0.25, 0.2675], ["O", "4c", 0.088, 0.25, 0.0513], ["O", "4c", 0.1771, 0.25, 0.6346]], "relaxed_in": "r²SCAN", "starting_structure": "a calculated one from the Open Quantum Materials Database"}, "values": {"r²SCAN_gap_without_the_coupling_eV": 1.28, "r²SCAN_gap_with_the_coupling_eV": 1.27, "valence_top_at": "near k = (0, 0.06, 0)", "conduction_bottom_at": "zone-boundary point k = (0.5, 0, 0)", "valence_spin_splitting_meV": 0, "valence_spin_splitting_coefficient_α_eV_Å": 0, "conduction_spin_splitting_meV": 0, "conduction_spin_splitting_coefficient_α_eV_Å": 0}, "ground_state": {"method": "r²SCAN", "program": "dft", "energy_above_hull_meV_per_atom": 101, "magnetic_order": "none"}, "notes_on_the_results": {"notes": ["Without the coupling, neither edge is a threefold level that lies clear of the other bands, so no split-off energy is given."]}, "run_times": {"this_property": ["r²SCAN+SOC single point with band energies (24 atoms, 30 k-points, with a search for the band edges over many further k-points): 30 s on 16 vCPUs (AMD EPYC)."]}}